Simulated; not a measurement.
{"material": "amorphous Ge₄₅As₁₇Se₃₈", "nominal_atomic_percent": {"As": 17.0, "Ge": 45.0, "Se": 38.0}, "how_its_cells_were_made": "A learned potential (a NEP) cooled 6 melts of about 100 atoms (starting temperature 1200 K) at 0.7 K/ps, under 0.3 GPa, and another, PET-MAD, annealed them. VASP, in r²SCAN+rVV10 without spin, then relaxed each glass's atoms and volume at 0 K. The melts were cooled under a load, which was chosen to bring six trial glasses near their measured densities. So fast a quench leaves more disorder than a real glass has, and the composition may really crystallise or unmix.", "cells": 6, "density": {"method": "The volume that VASP's r²SCAN+rVV10 gave after the learned potential's quench.", "known_error": "It was about 4% under the measured density in 32 chalcogenide glasses and films.", "g_per_cm3": 4.8}, "thermal_conductivity": {"method": "Calculated by the harmonic theory of Allen and Feldman, in r²SCAN+rVV10 without spin, by our plane-wave PAW DFT code. That relaxed each cell's atoms again at its volume, to 0.003 eV/Å, and found its force constants by perturbation theory, at 300 eV and Γ. They were interpolated to 4×4×4 wavevectors, with the long-ranged forces of the Born charges. Those forces are left out in cells 3, 4 and 6, and the levels there are smeared by 0.05 eV. A mode's diffusivity sums its couplings to the others by the heat flux, and we gave that sum's delta function a Gaussian's standard deviation of 0.43 to 0.47 meV, which is four spacings of the lower half of the modes. The modes have Bose–Einstein statistics, and the structure is frozen at every temperature. Anharmonicity, the long free paths of sound waves, any electrons' heat and a film's interfaces are left out.", "known_error": "It usually reads low, and it failed its check on changes. For about 35 chalcogenide glasses and films at room temperature, it gave a median of about 0.75 of the measured value, and 0.6 to 1.15 for eight in ten. Most bulk selenides read about 0.7, as did Ge₂Sb₂Te₅, the best-measured film, while one laboratory's films and two Te-rich glasses mostly read high. It followed the changes among bulk Ge–Ga–Se glasses, but among like tellurides it did worse than assuming none. Other temperatures are unchecked, and many such glasses soften or crystallise below 600 K.", "numerical_tests": "In tests on about ten chalcogenide cells, another k-point moved the value at 300 K by up to 4%, and the recommended 500 eV by about 1% at most. Leaving out the Born charges' forces lowered it by 2 to 6%. VASP's force constants, with our own sum, gave 7% more in one cell. Twice the atoms moved GeSe₂'s by −1 ± 3%.", "at_300_k_w_per_m_k": 0.208, "its_standard_error_over_the_cells": 0.004, "by_cell_at_300_k_w_per_m_k": {"1": 0.202, "2": 0.215, "3": 0.211, "4": 0.219, "5": 0.193, "6": 0.209}, "thermal_diffusivity_at_300_k_mm2_per_s": 0.138, "by_temperature_w_per_m_k": {"100 K": 0.183, "150 K": 0.197, "200 K": 0.203, "250 K": 0.206, "300 K": 0.208, "400 K": 0.21, "500 K": 0.211, "600 K": 0.211}, "notes_on_the_results": {"cautions": ["Cell 6: Its response to a field was very uneven, or off by over 10% by the program's estimate, so it was run again without the field."]}}, "minimum_thermal_conductivity": {"method": "Cahill and Pohl's formula, for comparison, with the speeds of sound from Voigt's averages of VASP's r²SCAN+rVV10 elastic constants. For those a learned potential proposed how the ions follow a strain.", "known_error": "It reads high. For about 35 chalcogenides, the value at 300 K was a median 1.3 times the measured one, and 1.1 to 2.1 for eight in ten. Such cells' Young's moduli average about 14% under the measured ones, so the speeds are probably a little low.", "longitudinal_and_transverse_speeds_km_per_s": [3.07, 1.72], "at_300_k_w_per_m_k": 0.4, "at_high_temperature_w_per_m_k": 0.41}, "thermodynamics": {"method": "Our harmonic sums over the same r²SCAN+rVV10 modes of our DFT code, at constant volume.", "known_error": "They weren't checked against measurements. They leave out anharmonicity, expansion, the glass transition and the configurational entropy.", "heat_capacity_j_per_g_k": {"100 K": 0.223, "150 K": 0.271, "200 K": 0.294, "250 K": 0.306, "300 K": 0.313, "400 K": 0.321, "500 K": 0.324, "600 K": 0.326}, "vibrational_entropy_at_300_k_j_per_k_and_mole_of_atoms": 38.5, "zero_point_energy_mev_per_atom": 28.0}, "vibrations": {"method": "Our sums over the same harmonic r²SCAN+rVV10 modes and Allen–Feldman diffusivities of our DFT code, with the cells pooled. A participation ratio is 1 where all atoms share a mode's energy equally.", "known_error": "They weren't checked against measurements. In four cells of various glasses, VASP's wavenumbers agreed within about 5 cm⁻¹ (root mean square). So small a cell describes the lowest band poorly, and overstates a localised mode's participation ratio.", "columns": ["per cent of the modes", "their mean diffusivity in mm²/s", "per cent of the conductivity at 300 K", "their mean participation ratio at Γ", "per cent of the infrared intensity at Γ, by the Born charges of cells 1, 2 and 5"], "by_wavenumber_per_cm": {"0 to 20": [0.8, 0.957, 6.0, 0.22, 0.1], "20 to 40": [5.5, 0.395, 16.4, 0.44, 1.5], "40 to 60": [9.2, 0.287, 20.1, 0.47, 2.5], "60 to 80": [10.9, 0.227, 18.7, 0.49, 4.0], "80 to 100": [10.8, 0.18, 14.7, 0.51, 4.5], "100 to 120": [8.5, 0.135, 8.6, 0.46, 4.8], "120 to 140": [4.7, 0.083, 2.9, 0.31, 4.3], "140 to 160": [4.3, 0.056, 1.8, 0.25, 6.4], "160 to 180": [5.0, 0.055, 2.0, 0.22, 7.5], "180 to 200": [6.1, 0.044, 1.9, 0.21, 10.0], "200 to 220": [6.7, 0.039, 1.8, 0.2, 13.3], "220 to 240": [7.6, 0.034, 1.8, 0.21, 11.2], "240 to 260": [7.5, 0.032, 1.6, 0.19, 14.6], "260 to 280": [7.6, 0.026, 1.3, 0.16, 9.0], "280 to 300": [4.2, 0.013, 0.4, 0.08, 5.3], "300 to 320": [0.5, 0.008, 0.0, 0.06, 1.1]}}, "dielectric_response": {"method": "Perturbation theory in r²SCAN+rVV10 by our DFT code, on one shifted k-point, with the ions' part from the harmonic modes at Γ. One soft mode can dominate that part in a cell, so these are medians over cells 1, 2 and 5.", "known_error": "These weren't checked against measurements, and defect levels in a quenched cell's gap can inflate them. In 99 chalcogenide cells the electronic constant was a median 6% above that of a method in VASP, and the static one 9%. In cells 1, 2 and 5, the program warned that the k-points may be too few for this response.", "electronic_dielectric_constant": 12.8, "static_dielectric_constant": 19.6, "mean_born_charges_e": {"As": -0.61, "Ge": 1.79, "Se": -1.86}}, "run_times": ["r²SCAN+rVV10 relaxation, perturbation theory with a field and Allen–Feldman sums in our DFT code, 4 runs (97 to 103 atoms): 844 to 1,037 s each on 16 vCPUs (AMD EPYC).", "r²SCAN+rVV10 relaxation, perturbation theory and Allen–Feldman sums in our DFT code, 3 runs (97 to 103 atoms): 733 to 892 s each on 16 vCPUs (AMD EPYC)."]}